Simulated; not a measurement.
{"series": "Core levels after a step on α-cristobalite SiO₂(101) with 4.9 single silanols per nm²: first TaL₅ binds at O–H and loses L as HL; and in this step H₂O replaces the grafted group's L with OH, releasing HL", "what_changes": "the ligand L", "about": "These values are gathered from the members' own records, and the series may have further members that aren't given here. A pair of members is compared in the methods that have both. The methods disagree on it if two put it in opposite orders, each by more than any stated margin, and it's otherwise too close to tell if one is within that margin. Signs are counted likewise. A percentage is null where the mean size is within the margin. Agreement between methods doesn't show that they're right.", "quantities": [{"quantity": "Ta 4f7/2 binding energy from the clean face's vacuum level, in eV", "methods_and_checks": ["Plane-wave PAW DFT in VASP 6.6.1, as the difference of total energies with and without a core hole, corrected on a surface for the hole's periodic images. Each functional takes the same structure, which r²SCAN+rVV10 in our DFT code relaxed, mostly from a learned potential's proposal. Each element's binding energies are tied to one measured line, so the functionals' agreement on their size shows little, and it's their changes between members that test them. The runs have a frozen core, and on our test molecules r²SCAN's 2p shifts of Al, Si, P and S were on average 6 to 7% larger than all-electron PySCF's, by up to 0.6 eV, and some metals' were off by as large a share or more. A small shift whose initial- and final-state parts nearly cancel can be off by a larger one. A member with unlike atoms of an element gives the sort that its note names. Unless the quantity names an element, that atom can be of another element from one member to the next, as the one that binds comes first. Outside metals each face has its own zero, its vacuum level, so a change of binding energy between faces includes that of their potentials, and spectra wouldn't show it as it stands. Members can differ in their site and coverage, and their own records have the known errors."], "members": [{"member": "Cl", "note": "4f7/2 of Ta in Cl3HOTa, bonded to O and 3 Cl, and to 2 O of the surface; its own record has a doubt; its sort is unchecked against measurements", "r²SCAN": 33.23, "HSE06": 33.3, "PBEsol": 32.58}, {"member": "NMe₂", "note": "4f7/2 of Ta in C6H19N3OTa, bonded to 3 N and O, and to O of the surface; its sort is unchecked against measurements", "r²SCAN": 30.75, "HSE06": 30.72, "PBEsol": 30.23}], "agreement": {"margin": 0.1, "all methods": {"on_each_member's_sign": {"agree": 2, "disagree": 0}, "on_each_pair's_order": {"agree": 1, "disagree": 0}}, "HSE06 against r²SCAN": {"on_each_member's_sign": {"agree": 2, "disagree": 0}, "on_each_pair's_order": {"agree": 1, "disagree": 0}, "mean_difference": 0.02, "mean_absolute_difference_as_percent_of_the_mean_size": 0.2, "mean_absolute_difference_in_changes_between_members_as_percent_of_their_mean_size": 4.0}, "PBEsol against r²SCAN": {"on_each_member's_sign": {"agree": 2, "disagree": 0}, "on_each_pair's_order": {"agree": 1, "disagree": 0}, "mean_difference": -0.585, "mean_absolute_difference_as_percent_of_the_mean_size": 1.8, "mean_absolute_difference_in_changes_between_members_as_percent_of_their_mean_size": 5.2}}}, {"quantity": "O 1s binding energy from the clean face's vacuum level, in eV", "methods_and_checks": ["Plane-wave PAW DFT in VASP 6.6.1, as the difference of total energies with and without a core hole, corrected on a surface for the hole's periodic images. Each functional takes the same structure, which r²SCAN+rVV10 in our DFT code relaxed, mostly from a learned potential's proposal. Each element's binding energies are tied to one measured line, so the functionals' agreement on their size shows little, and it's their changes between members that test them. The runs have a frozen core, and on our test molecules r²SCAN's 2p shifts of Al, Si, P and S were on average 6 to 7% larger than all-electron PySCF's, by up to 0.6 eV, and some metals' were off by as large a share or more. A small shift whose initial- and final-state parts nearly cancel can be off by a larger one. A member with unlike atoms of an element gives the sort that its note names. Unless the quantity names an element, that atom can be of another element from one member to the next, as the one that binds comes first. Outside metals each face has its own zero, its vacuum level, so a change of binding energy between faces includes that of their potentials, and spectra wouldn't show it as it stands. Members can differ in their site and coverage, and their own records have the known errors."], "members": [{"member": "Cl", "note": "1s of O in Cl3HOTa, bonded to H and Ta; its own record has a doubt; its sort is unchecked against measurements", "r²SCAN": 538.27, "HSE06": 538.26, "PBEsol": 538.24}, {"member": "NMe₂", "note": "1s of O in C6H19N3OTa, bonded to H and Ta; its sort is unchecked against measurements", "r²SCAN": 536.82, "HSE06": 536.82, "PBEsol": 536.86}], "agreement": {"margin": 0.1, "all methods": {"on_each_member's_sign": {"agree": 2, "disagree": 0}, "on_each_pair's_order": {"agree": 1, "disagree": 0}}, "HSE06 against r²SCAN": {"on_each_member's_sign": {"agree": 2, "disagree": 0}, "on_each_pair's_order": {"agree": 1, "disagree": 0}, "mean_difference": -0.005, "mean_absolute_difference_as_percent_of_the_mean_size": 0.0, "mean_absolute_difference_in_changes_between_members_as_percent_of_their_mean_size": 0.7}, "PBEsol against r²SCAN": {"on_each_member's_sign": {"agree": 2, "disagree": 0}, "on_each_pair's_order": {"agree": 1, "disagree": 0}, "mean_difference": 0.005, "mean_absolute_difference_as_percent_of_the_mean_size": 0.0, "mean_absolute_difference_in_changes_between_members_as_percent_of_their_mean_size": 4.8}}}, {"quantity": "shift from the substrate's own line, of a surface atom that the species has changed, in eV", "methods_and_checks": ["Plane-wave PAW DFT in VASP 6.6.1, as the difference of total energies with and without a core hole, corrected on a surface for the hole's periodic images. Each functional takes the same structure, which r²SCAN+rVV10 in our DFT code relaxed, mostly from a learned potential's proposal. Each element's binding energies are tied to one measured line, so the functionals' agreement on their size shows little, and it's their changes between members that test them. The runs have a frozen core, and on our test molecules r²SCAN's 2p shifts of Al, Si, P and S were on average 6 to 7% larger than all-electron PySCF's, by up to 0.6 eV, and some metals' were off by as large a share or more. A small shift whose initial- and final-state parts nearly cancel can be off by a larger one. A member with unlike atoms of an element gives the sort that its note names. Unless the quantity names an element, that atom can be of another element from one member to the next, as the one that binds comes first. Outside metals each face has its own zero, its vacuum level, so a change of binding energy between faces includes that of their potentials, and spectra wouldn't show it as it stands. Members can differ in their site and coverage, and their own records have the known errors."], "members": [{"member": "Cl", "note": "1s of surface O bonded to Si, and to Ta of the species; its own record has a doubt; its sort is unchecked against measurements", "r²SCAN": -0.26, "HSE06": -0.25, "PBEsol": -0.23}, {"member": "NMe₂", "note": "1s of surface O bonded to Si, and to Ta of the species; its sort is unchecked against measurements", "r²SCAN": -1.28, "HSE06": -1.26, "PBEsol": -1.21}], "agreement": {"margin": 0.1, "all methods": {"on_each_member's_sign": {"agree": 2, "disagree": 0}, "on_each_pair's_order": {"agree": 1, "disagree": 0}}, "HSE06 against r²SCAN": {"on_each_member's_sign": {"agree": 2, "disagree": 0}, "on_each_pair's_order": {"agree": 1, "disagree": 0}, "mean_difference": 0.015, "mean_absolute_difference_as_percent_of_the_mean_size": 1.9, "mean_absolute_difference_in_changes_between_members_as_percent_of_their_mean_size": 1.0}, "PBEsol against r²SCAN": {"on_each_member's_sign": {"agree": 2, "disagree": 0}, "on_each_pair's_order": {"agree": 1, "disagree": 0}, "mean_difference": 0.05, "mean_absolute_difference_as_percent_of_the_mean_size": 6.5, "mean_absolute_difference_in_changes_between_members_as_percent_of_their_mean_size": 3.9}}}]}